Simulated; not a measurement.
{"formula": "SrPb2P2", "space_group": "R-3m", "property": "Bader charges", "method": {"name": "r²SCAN+rVV10, with Bader's analysis of the density", "program": "our DFT code", "known_error": "In our tests on over 100 crystals, our DFT code's and VASP's mean charges of an element differed by 0.01 e in the median, and by about 0.3 e at most, in perchlorates, where our DFT code's match a calculation with all the electrons."}, "notes": ["A Bader charge is not an oxidation state: in a salt it's usually smaller, and in an alloy it also counts how the atoms share the space.", "Our own script averages the atoms' charges, and gives any maximum of the density on a bond between two like atoms of a non-metal or metalloid to those atoms.", "The values leave out spin–orbit coupling.", "The remaining notes are on the crystal's structure and ground state.", "The ground state's two gaps alone don't show whether spin–orbit coupling has inverted the bands.", "Without spin–orbit coupling, the gap in r²SCAN+rVV10 of a compound of Pb, Bi or Po can be far wider than the real one, as it is in PbTe and Bi₂Te₃.", "With spin–orbit coupling a gap in r²SCAN+rVV10 is usually too narrow, unless the bands are inverted, so it needn't be nearer the real one than the gap without."], "values": {"mean_charges_e": {"Sr": 1.42, "Pb": 0.55, "P": -1.26}, "mean_basin_volumes_Å3": {"Sr": 19.1, "Pb": 30.2, "P": 31.1}}, "structure": {"cell": {"a": 4.175, "c": 28.167}, "sites": [["Sr", "3a", 0, 0, 0], ["Pb", "6c", 0, 0, 0.2166], ["P", "6c", 0, 0, 0.4006]], "relaxed_in": "r²SCAN+rVV10", "starting_structure": "a calculated one from the Alexandria database"}, "ground_state": {"method": "r²SCAN+rVV10", "program": "our DFT code", "energy_above_hull_meV_per_atom": 0, "magnetic_order": "none"}, "run_times": {"this_property": ["Our DFT code, r²SCAN+rVV10 single point with Bader charges (5 atoms, 338 k-points): 20 s on 4 vCPUs (Intel Xeon)."]}}